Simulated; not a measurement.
{"formula": "Cs3Sr2F7", "space_group": "I4/mmm", "property": "orbital make-up of the electronic states", "method": {"name": "r²SCAN, with Löwdin's projections of the states", "program": "our DFT code", "known_error": "In our tests on 61 crystals, our DFT code and VASP agreed within 0.05 eV on a centre and 1 point on a share nine times in ten, but another choice of orbitals often changes a share by 10 to 60% of itself, and typically moves a centre by 0.1 eV, or by 0.3 for an early metal's d and 0.7 for a metal's p."}, "notes": ["Our DFT code projects the states on free atoms' orbitals, made orthogonal by Löwdin's method, and our own script averages over energy, so counts and shares are approximate.", "A shell's centre is the mean energy of the middle 80% of its filled states, over all its element's atoms, and its marks are the means around their 10% and 90% points. Its count includes its share of the bonds, so a formally empty shell has one too.", "What a shell has below the lowest energy that is counted, as in the 2s bands of N, O and F, is left out, so its count can be short.", "Energies are from the valence-band top, and states are counted down to −12 eV, or −17 for Cs 5p. A shell may have gaps between its marks, so its centre is a mean and needn't be a level. Weight in a distant band can pull a mark far out, and the centre too.", "The shares of the highest filled and the lowest empty state are means over any states that are degenerate with them. Those within 0.3 eV can differ, since a flatter band nearby can outweigh that state.", "The empty d shell of Sr is projected on for the shares, and not for the counts.", "The empty d shell of Cs isn't projected on, so the other atoms' shares take in part of that weight.", "The d shell of Sr is wide enough to take in part of the neighbours' states, so its weight in the filled states can be too high.", "These states are calculated without spin–orbit coupling, which would split Cs 5p.", "The remaining notes are on the crystal's structure and ground state.", "The gap of a halide in r²SCAN is typically 25 to 35% too narrow, by our tests."], "caution": "Some of these results are doubtful; see the notes after them.", "structure": {"cell": {"a": 4.751, "c": 24.389}, "sites": [["Cs", "2a", 0, 0, 0], ["Cs", "4e", 0, 0, 0.1869], ["Sr", "4e", 0, 0, 0.4018], ["F", "2b", 0, 0, 0.5], ["F", "4e", 0, 0, 0.3039], ["F", "8g", 0, 0.5, 0.0964]], "relaxed_in": "r²SCAN", "starting_structure": "a calculated one, made by putting other elements into a structure from the Materials Project or the Crystallography Open Database and relaxing it with the learned potential PET-OMat"}, "values": {"filled_shells": {"Cs 5p": {"electrons_per_atom": 5.9, "centre_eV": -5.05, "lower_mark_eV": -5.3, "upper_mark_eV": -4.7}, "F 2p": {"electrons_per_atom": 5.8, "centre_eV": -0.66, "lower_mark_eV": -1.3, "upper_mark_eV": -0.1}}, "shares_within_0.3_eV_of_the_valence_band_top_percent": {"F 2p": 95, "Sr 4d": 1, "the rest": 4}, "shares_within_0.3_eV_of_the_conduction_band_bottom_percent": {"F 2p": 1, "Sr 4d": 1, "the rest": 98}, "shares_of_the_highest_filled_state_percent": {"F 2p": 94, "the rest": 6}, "shares_of_the_lowest_empty_state_percent": {"the rest": 99}}, "ground_state": {"method": "r²SCAN", "program": "our DFT code", "energy_above_hull_meV_per_atom": 18, "magnetic_order": "none"}, "notes_on_the_results": {"notes": ["The highest energy at which Cs 5p holds most of the states is −4.83 eV, and the next band begins 3.20 eV above that.", "The rest of the states lies in shells that aren't named, such as most elements' outer s, or in no orbital, as between the atoms. At the conduction-band bottom it is so large that the named shells are a poor description. Most metals' empty p shells aren't projected on, so their neighbours' counts and shares take in part of that weight."]}, "run_times": {"this_property": ["Our DFT code, r²SCAN single point with density of states, 2 runs (12 atoms, 6×6×6 k-mesh, 12×12×12 k-mesh for the density of states): 34 to 40 s each on 16 vCPUs (Intel Xeon).", "Of these, the runs added for the analysis of the shells (methods run: r²SCAN) used 11 vCPU-minutes.", "Of these, the runs added for the analysis of the band edges (methods run: r²SCAN) used 9.1 vCPU-minutes.", "A calculation may also rest on runs that weren't added for it."]}}